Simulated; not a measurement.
{"material": "perovskite SrTiO₃ with 1 Mg for Ti and 2 Ta for Ti in 4 formula units, in the lowest arrangement found, stress-free", "wanted": "its permittivity, soft modes and gap, as a capacitor's dielectric", "series": ["perovskite SrTiO₃ with n times 1 Mg for Ti and 2 Ta for Ti, in the lowest arrangement found, stress-free: the share changes", "perovskite SrTiO₃ with 1 Mg for Ti in 4 formula units, made neutral, in the lowest arrangement found, stress-free: what makes it neutral changes", "perovskite SrTiO₃ with 1 Mg for Ti and 2 M for Ti in 4 formula units, in the lowest arrangement found, stress-free: M changes", "perovskite SrTiO₃ with 1 M for Ti and 2 Ta for Ti in 4 formula units, in the lowest arrangement found, stress-free: M changes"], "method": "Plane-wave PAW DFT in VASP 6.6.1 (a patched build, r10), at 0 K and without spin, in a neutral periodic cell, Sr₄TiMgTa₂O₁₂. It has a cutoff of 600 eV, mostly the GW potentials, a correction for Pulay stress, and 16 k-points, moved a quarter of a step off Γ. The learned potential PET-MAD relaxed all 3 distinct arrangements of the added and missing atoms. It then searched for distortions from 40 shaken starts, and PBEsol relaxed its lowest 3 minima and went on from the lowest. Each functional relaxed the atoms and the lattice itself, and went on downhill wherever a vibration at Γ was unstable, alone or with a strain, whose stiffness was taken from the learned potential. So only distortions with this cell's period were tried. Force constants are by central differences: along all 57 directions in PBEsol, and along the soft and polar ones (21 in r²SCAN+rVV10 and 14 in the LDA) in the others, with PBEsol's between the rest. Optical permittivities and Born charges are by perturbation theory, which VASP doesn't have for meta-GGAs. So each permittivity that is labelled r²SCAN+rVV10 has that functional's structure and forces, but PBEsol's optical part and Born charges on that structure. For fields of 1 MV/cm, the atoms are relaxed at fixed strain under the field's forces on their zero-field Born charges, with the symmetry that the field leaves. Gaps are on a finer mesh through Γ. A hybrid's is for the r²SCAN+rVV10 structure, as PBEsol's gap there plus the hybrid's change from it on a coarse mesh. The dielectric-dependent hybrid is PBE0 with its share of exact exchange set to 1 over PBEsol's mean optical permittivity there.", "definitions": "Permittivities are relative and at fixed strain, for one domain with classical ions at 0 K, and have no part from moving walls, hopping defects or carriers. a, b and c are the conventional axes of the ideal perovskite structure, as this cell deforms them. Where it shears them, values along a, b and c are along the three perpendicular directions that lie nearest to them. A mean is a third of the trace. A numerical range is for every force constant being 0.1 eV/Å² stiffer or softer, and a permittivity is given as over a value where a direction that carries a dipole is too flat to resolve. The permittivity between two fields is the change in electric displacement over the change in field, each applied to the relaxed cell. An axis's soft mode is the lowest transverse vibration that gives at least a tenth of the ions' permittivity along it, or else the one that gives most. Where several give about a tenth, a slight change in the forces can change which that is. A negative frequency is an imaginary one. A polar distortion is one that allows a polarisation which the ions on their ideal sites wouldn't, and may be only a dopant's off-centring. Shifts are from the nearest ideal sites, less the anions' mean shift. Their polarisation has no part from the electrons, and includes that of the atoms that move around a dopant or vacancy, which isn't ferroelectricity. Space groups hold within 0.012 Å, and coordinations are Hoppe's effective ones. A cell's framework is the bonds of the cations on Ti's sites, up to 1.3 times each one's mean length. The cell counts as its phase while it keeps most of the ideal framework's bonds, gains few others, and keeps roughly its shape, so it may be tilted, distorted, or rebuilt around a dopant.", "known_errors": ["Against measurements, where the first method is judged by marks that were set beforehand. In these checks alone, a cell with any polar distortion counts as having a 1/ε of 0, since none of the measured crystals is ferroelectric.", "1/ε of titanates and KTaO₃ at room temperature, in r²SCAN+rVV10, PBEsol and the LDA: 5 values are off by a mean 46%, 61% and 32%, or with signs −43%, −61% and −12% (mark 20%). That misses. Scored again afterwards, with each polar cell's own permittivity: 5 values are off by a mean 36%, 42% and 32%, or with signs −33%, −41% and −12%.", "1/ε of rutile, titanates and BaZrO₃ under 50 K, in r²SCAN+rVV10, PBEsol and the LDA: 6 values are off by a mean 32%, 49% and 31%, or with signs −27%, −49% and −2.7% (mark 20%). That misses.", "1/ε between undoped oxides or their axes, in r²SCAN+rVV10, PBEsol and the LDA: 20 changes are off by 23%, 24% and 26% of their mean size (mark 50%); the sign is right in 20, 20 and 20 of 20 (mark 80%). That passes. Scored again afterwards, with each polar cell's own permittivity: 20 changes are off by 24%, 26% and 26% of their mean size; the sign is right in 20, 19 and 20 of 20.", "1/ε with doping or alloying, in rutile, perovskites and MgO, where Al in rutile has only a sign, in r²SCAN+rVV10, PBEsol and the LDA: 7 changes are off by 132%, 122% and 136% of their mean size (mark 50%); the sign is right in 8, 5 and 7 of 10 (mark 80%). That misses. Scored again afterwards, with each polar cell's own permittivity: 7 changes are off by 62%, 72% and 63% of their mean size; the sign is right in 8, 6 and 7 of 10.", "Whether a crystal, alloy or strained film is ferroelectric when cold, in r²SCAN+rVV10, PBEsol and the LDA: it's right in 17, 15 and 17 of 19 (mark 80%). That passes.", "SrTiO₃'s permittivity between ±1 MV/cm at room temperature, from a fit that is probably extrapolated, and which of two directions in rutile a field lowers more, in r²SCAN+rVV10, PBEsol and the LDA: 1 value is off by 39%, 54% and 17%, or with signs 39%, 54% and 17% (mark 30%); the sign is right in 1, 1 and 1 of 1 (mark 100%). That misses.", "Undoped oxides' soft modes at room temperature, in r²SCAN+rVV10, PBEsol and the LDA: 11 values are off by a mean 17%, 27% and 15%, or with signs −14%, −27% and −9% (mark 15%). That misses.", "Undoped oxides' lattice constants at room temperature, in r²SCAN+rVV10, PBEsol and the LDA: 12 values are off by a mean 0.2%, 0.3% and 1.2%, or with signs −0.2%, −0.3% and −1.2% (mark 0.5%). That passes.", "Undoped oxides' optical permittivity, which for the first method is PBEsol's on its structure, in r²SCAN+rVV10, PBEsol and the LDA: 7 values are off by a mean 15%, 16% and 15%, or with signs 15%, 16% and 15% (mark 10%). That misses.", "Undoped oxides' gaps, mostly optical ones, in HSE06, the dielectric-dependent hybrid, r²SCAN+rVV10, PBEsol and the LDA: 18 values are off by a mean 8%, 6%, 29%, 42% and 40%, or with signs −2.6%, 3.0%, −29%, −42% and −40% (mark 10%); 11 changes are off by 38%, 20%, 38%, 48% and 43% of their mean size (mark 50%); the sign is right in 10, 11, 10, 9 and 10 of 11 (mark 80%). That passes.", "Undoped SrTiO₃ is slightly ferroelectric here in r²SCAN+rVV10 and PBEsol, but not in the LDA, so a change that undoes this can raise its permittivity. The real crystal isn't polar even when cold, because of its ions' quantum motion, which is left out here.", "A ferroelectric cell's permittivity is that of one frozen domain. So a dopant or strain that makes it more polar can lower it here, and yet raise it at room temperature, by bringing the Curie point nearer. No such permittivity has a check against measurements.", "A finer k-mesh moved a soft mode's force constant by up to 0.1 eV/Å² in rutile, anatase and SrTiO₃, which is about 3% of a permittivity of 100, and 30% of one of 1,000. Equivalent axes can differ by as much. Four cases were repeated whole on finer meshes, which moved their gaps by under 1%.", "In the first 63 repeats in Quantum ESPRESSO, with other potentials, PBEsol's 1/ε differed by a median 3%. Soft crystals differed more: KTaO₃'s permittivity was about 330 here and 2,500 there, and BaO's 109 and 75.", "A doped cell is one arrangement, and not an average over them. So the arrangement, and the cell's shape, can decide the sign of a change, and of a trend with the share.", "The learned potential slightly favours polar forms. Of the first 135 cells that were searched again from another seed, two ended lower, by 1 and 4 meV per formula unit. "], "doubts": ["Some of these results are doubtful; see the notes after them."], "principal_static_permittivities": {"r²SCAN+rVV10": [130, 186, 209], "LDA": [96.1, 100, 151]}, "optical_permittivity_along_a_b_c": {"LDA": [4.99, 5.02, 4.99]}, "soft_mode_along_a_b_c_per_cm": {"r²SCAN+rVV10": [61, 61, 73], "LDA": [69, 69, 81]}, "its_share_of_the_ions'_permittivity": {"r²SCAN+rVV10": [0.6, 0.23, 0.83], "LDA": [0.58, 0.15, 0.69]}, "gap_eV": {"r²SCAN+rVV10": 2.13, "LDA": 1.8, "HSE06": 3.2, "dielectric-dependent hybrid": 3.51}, "dielectric-dependent_hybrid's_share_of_exact_exchange": 0.2, "space_group": {"r²SCAN+rVV10": "P-1", "PBEsol": "P1, barely polar", "LDA": "P-1"}, "a_b_c_A": {"r²SCAN+rVV10": [3.943, 3.988, 3.948], "LDA": [3.918, 3.935, 3.913]}, "angles_deg": {"r²SCAN+rVV10": [90.0, 90.0, 90.0], "LDA": [89.9, 90.0, 90.2]}, "volume_per_formula_unit_A3": {"r²SCAN+rVV10": 62.07, "LDA": 60.32}, "polarisation_of_the_ions'_shifts_by_formal_charges_uC_per_cm2": {"r²SCAN+rVV10": 0.0, "LDA": 0.0}, "what_explains_them_in_r²SCAN+rVV10": {"by_element": {"Sr": {"shortest_bond_A": 2.567, "coordination": 10.6, "largest_shift_A": 0.09}, "Ta": {"shortest_bond_A": 1.934, "coordination": 5.9, "largest_shift_A": 0.0}, "Ti": {"shortest_bond_A": 1.951, "coordination": 6.0, "largest_shift_A": 0.0}, "Mg": {"shortest_bond_A": 2.03, "coordination": 6.0, "largest_shift_A": 0.0}, "O": {"largest_shift_A": 0.29}}, "framework's_bonds": {"ideal": 24, "lost": 0, "new": 0}, "valence_edge": {"elements'_shares": {"O": 0.97}}, "conduction_edge": {"elements'_shares": {"Ti": 0.66, "Ta": 0.29}}}, "r²SCAN+rVV10_structure": {"cell_A": [[3.942, 3.987, -0.002], [3.943, -3.988, -0.002], [0.003, 0.0, -7.895]], "fractional_positions": {"Sr": "0.0015 0.0010 0.5117; 0.9985 0.9990 0.9883; 0.5010 0.5011 0.5116; 0.4990 0.4989 0.9884", "Ta": "0.0000 0.5000 0.7500; 0.5000 0.0000 0.2500", "Ti": "0.0000 0.5000 0.2500", "Mg": "0.5000 0.0000 0.7500", "O": "0.0337 0.5358 0.4947; 0.9663 0.4642 0.0053; 0.2451 0.2552 0.7490; 0.4646 0.9627 0.4923; 0.2479 0.2533 0.2511; 0.5354 0.0373 0.0077; 0.2447 0.7449 0.7838; 0.2466 0.7477 0.2133; 0.7553 0.2551 0.7162; 0.7549 0.7448 0.7510; 0.7534 0.2523 0.2867; 0.7521 0.7467 0.2489"}}, "notes_on_the_results": {"doubts": ["In PBEsol a vibration that carries a dipole is so soft that the static permittivity along a (the most polarisable axis in PBEsol) is uncertain by more than 20%.", "The functionals differ more than twofold on the static permittivity along a (the most polarisable axis in PBEsol).", "In r²SCAN+rVV10 a vibration is so flat that the space group, and the directions of any tilts or polarisation, aren't settled."]}, "run_times": ["a search with the learned potential PET-MAD (20 atoms): 161 s on 16 vCPUs (AMD EPYC).", "PBEsol relaxation in VASP, 5 runs (20 atoms): 110 to 1,215 s each on 16 vCPUs (AMD EPYC, Intel Xeon).", "PBEsol forces on displaced atoms in VASP, 7 runs (20 atoms): 740 to 1,288 s each on 16 vCPUs (AMD EPYC, Intel Xeon).", "r²SCAN+rVV10 relaxation in VASP, 3 runs (20 atoms): 417 to 1,477 s each on 16 vCPUs (AMD EPYC).", "PBEsol permittivity and Born charges by perturbation theory in VASP, 2 runs (20 atoms): 698 to 1,033 s each on 16 vCPUs (AMD EPYC, Intel Xeon).", "r²SCAN+rVV10 forces on displaced atoms in VASP, 7 runs (20 atoms): 479 to 1,018 s each on 16 vCPUs (AMD EPYC).", "r²SCAN+rVV10 relaxation under constant forces in VASP (20 atoms): 943 s on 16 vCPUs (AMD EPYC).", "r²SCAN+rVV10 levels on a fine mesh in VASP (20 atoms): 278 s on 16 vCPUs (Intel Xeon).", "PBEsol relaxation under constant forces in VASP, 2 runs (20 atoms): 396 to 400 s each on 16 vCPUs (AMD EPYC, Intel Xeon).", "PBEsol levels on a fine mesh in VASP, 2 runs (20 atoms): 190 to 203 s each on 16 vCPUs (AMD EPYC, Intel Xeon).", "LDA relaxation in VASP (20 atoms): 545 s on 16 vCPUs (AMD EPYC).", "LDA forces on displaced atoms in VASP, 2 runs (20 atoms): 212 to 1,206 s each on 16 vCPUs (AMD EPYC).", "LDA permittivity and Born charges by perturbation theory in VASP (20 atoms): 380 s on 16 vCPUs (Intel Xeon).", "LDA relaxation under constant forces in VASP (20 atoms): 223 s on 16 vCPUs (Intel Xeon).", "LDA levels on a fine mesh in VASP (20 atoms): 225 s on 16 vCPUs (AMD EPYC).", "HSE06 single point in VASP (20 atoms): 921 s on 32 vCPUs (AMD EPYC).", "dielectric-dependent hybrid single point in VASP (20 atoms): 490 s on 32 vCPUs (Intel Xeon)."]}